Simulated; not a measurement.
{"material": "P6/mmm YSi₂(10-10) on Pa-3 CoS₂(100)", "family": "joints between two conductors", "design": {"substrate": "CoS2", "film": "YSi2 P6/mmm", "fit": 1}, "method": "One abrupt interface between two stoichiometric slabs in vacuum, at 0 K, with the film strained to the substrate. Indices are on the axes of each space group's standard setting. Each crystal was relaxed beforehand in r²SCAN+rVV10 in VASP. The learned potential PET-MAD ranked its faces and endings, and with D3 chose the arrangement, and but for magnetic metals and some other magnets set the film's thinning and inner displacements and each slab's far face, which DFT holds as they are. r²SCAN+rVV10 in our DFT code (PAW, 480 eV, dipole correction) relaxed up to 6 Å on each side of the interface, and the same atoms of each slab alone, for up to three pairs of endings. The values are those of the pair with the highest work of separation less the cost of its two cuts, which is the potential's less what the bare slabs gain in DFT.", "check_against_measurements": {"summary": "The works were compared with published values for 30 pairs. The 6 pairs of solid elements, whose values rest on estimated surface energies, were 0.27 J/m² off (root mean square), but the 24 of a metal on a carbide, nitride or boride, mostly measured as liquid drops and then raised by 28% (the median by which the solid metals' calculated surface energies exceed their liquids' measured surface tensions), were 1.3 J/m² too high on average, and their differences hardly beat predicting none (1.15 against 1.26 J/m²). The work functions of 41 faces, nearly all of elements, were 0.31 eV off, and 0.11 eV too low on average. Works between other compounds, and the distance, are unchecked. About a fifth of the library was added after this comparison: most of its magnets, ordered alloys and semimetals, every crystal of over 24 atoms, and those with Pr, Nd or a noble gas.", "properties": {"work of separation": {"bar": "missed, with an error in a change of 1.18 J/m², against a bar of 0.45 and 1.44 for predicting no change", "least_change_taken_as_resolved": "1.45 J/m²"}, "contact potential": {"bar": "missed, with an error in a change of 0.41 eV, against a bar of 0.30 and 0.82 for predicting no change", "least_change_taken_as_resolved": "0.45 eV"}}}, "warnings": ["r²SCAN often makes a magnetic metal's moments too large, as it may CoS₂'s.", "Nothing tests how far the two crystals would react in time, or whether this interface could be grown. Other faces, endings or oxygen contents can give very different values."], "substrate": {"formula": "CoS2", "space_group": "Pa-3", "lattice_lengths_A": [5.504, 5.504, 5.504], "face": "(100)", "cells_in_the_ending": 1, "outer_planes_before_relaxing": "S₂, Co₂ at 0.6 Å, S₂ at 1.2 Å, S₂ at 2.8 Å", "on_the_relaxed_bare_face": "each element's outermost atom lies at a depth of 0.0 Å for S and 0.7 Å for Co", "bare_work_function_eV": 4.79}, "film": {"formula": "YSi2", "space_group": "P6/mmm", "lattice_lengths_A": [4.067, 4.067, 3.975], "face": "(10-10)", "cells_in_the_ending": 1, "outer_planes_before_relaxing": "Si, Y at 1.2 Å, Si at 2.3 Å", "on_the_relaxed_bare_face": "each element's outermost atom lies at a depth of 0.0 Å for Si and 1.1 Å for Y", "note": "The lattice lengths are the unstrained crystal's, and the bare levels the strained film's.", "bare_work_function_eV": 4.52}, "fit": "2 cells of YSi₂(10-10) on 1 of CoS₂(100), with [1-21-3] along [010], in 30.3 Å² and 54 atoms; the film is strained by −2.1% and −4.3% in the plane and +4.5% along its normal", "values": {"work_of_separation_J_per_m2": 1.37, "shortest_distance_across_A": 2.32, "contact_potential_eV": -0.28}, "standard_errors": {}, "definitions": {"work_of_separation_J_per_m2": "The energy to part the interface into two relaxed slabs, with the film still strained.", "shortest_distance_across_A": "The shortest distance between an atom of the substrate and one of the film.", "contact_potential_eV": "The film's work function less the substrate's, on the bare faces that join."}, "search": ["the learned potential PET-MAD, with D3's dispersion, relaxed 32 placings, and has a work of separation of 1.42 J/m² for this one", "CoS₂ ends, before relaxing and in one cell of its face, in S₂, Co₂ at 0.6 Å, S₂ at 1.2 Å, S₂ at 2.8 Å", "YSi₂ ends, before relaxing and in one cell of its face, in Si, Y at 1.2 Å, Si at 2.3 Å", "the potential has no spin, and was given Ni in place of Co", "in the search, magnetic CoS₂ kept its bulk's structure throughout"], "other_endings": [], "bonding": "shortest distance across 2.32 Å (Si–Co, the film's atom first); contacts within 1.17 times their covalent radii and 0.7 Å of both atoms' shortest: Si–Co 6.6 per nm² at 2.32 Å, Y–S 6.6 per nm² at 2.85–2.86 Å", "magnetism": ["bulk CoS₂ is ferromagnetic, with 1.0 µB on Co and 1.0 µB for each formula unit, which came lowest from 6 collinear starts in VASP's r²SCAN before it was relaxed, by 59 meV for each magnetic atom; longer and non-collinear orders weren't tried, and the real crystal's may differ", "in our DFT code's spheres, which differ from VASP's, its magnetic atoms nearest the interface have 0.5 µB on Co, against 1.0 µB on Co at the bare face; inside the slab they have 1.0 µB on Co", "with spins started as in the bulk, the joined cell has 8.9 µB, and its parts 10.0"], "moments_of_the_structures_atoms_bohr_magnetons": [-0.05, -0.05, 1.11, 1.11, -0.04, -0.04, 0.01, 0.01, 0.98, 0.98, -0.02, -0.02, -0.01, -0.01, 1.01, 1.01, -0.01, -0.01, -0.01, -0.01, 1.1, 1.1, -0.0, -0.0, -0.02, -0.02, 0.51, 0.53, -0.02, -0.01, -0.0, -0.0, -0.0, -0.0, -0.0, -0.0, -0.0, -0.0, -0.0, 0.01, 0.0, -0.01, -0.0, -0.0, -0.0, -0.0, 0.0, -0.0, 0.0, -0.01, -0.0, 0.01, -0.0, -0.01], "structure": {"cell_A": [[5.504, 0.0, 0.0], [0.0, 5.504, 0.0], [0.0, 0.0, 40.32]], "symbols": "S S Co Co S S S S Co Co S S S S Co Co S S S S Co Co S S S S Co Co S S Si Y Si Si Y Si Si Y Si Si Y Si Si Y Si Si Y Si Si Y Si Si Y Si", "substrate_atoms": 30, "positions_from_the_learned_potential_A": [[3.36, 4.9, 6.6], [4.9, 2.15, 6.6], [0.0, 0.0, 7.21], [2.75, 2.75, 7.21], [2.15, 0.6, 7.81], [0.6, 3.36, 7.81], [3.36, 3.36, 9.35], [4.9, 0.6, 9.35], [0.0, 2.75, 9.96], [2.75, 0.0, 9.96], [2.15, 2.15, 10.56], [0.6, 4.9, 10.56], [3.36, 4.9, 12.11], [4.9, 2.15, 12.11], [0.0, 0.0, 12.71], [2.75, 2.75, 12.71], [2.15, 0.6, 13.31], [0.6, 3.36, 13.31], [3.36, 3.36, 14.86], [4.9, 0.6, 14.86], [0.0, 2.75, 15.46], [2.75, 0.0, 15.46], [2.15, 2.15, 16.07], [0.6, 4.9, 16.07], [3.36, 4.9, 17.61], [4.9, 2.15, 17.61], [0.0, 0.0, 18.21], [2.75, 2.75, 18.21], [2.15, 0.6, 18.82], [0.6, 3.36, 18.82], [1.37, 4.57, 33.72], [1.38, 1.82, 32.59], [4.13, 1.82, 31.42], [5.5, 0.43, 30.13], [5.5, 3.19, 28.91], [5.5, 0.43, 27.8], [1.37, 4.56, 26.5], [1.38, 1.81, 25.36], [4.13, 1.8, 24.15], [5.49, 0.42, 22.82], [0.05, 3.19, 21.65], [5.39, 0.49, 20.48], [4.13, 1.82, 33.72], [4.13, 4.57, 32.59], [1.38, 4.57, 31.42], [2.75, 3.19, 30.13], [2.75, 0.43, 28.91], [2.75, 3.19, 27.8], [4.13, 1.81, 26.5], [4.13, 4.56, 25.38], [1.37, 4.55, 24.14], [2.78, 3.19, 22.82], [2.7, 0.45, 21.65], [2.85, 3.25, 20.48]], "relaxed_positions_A": [[3.36, 4.9, 6.6], [4.9, 2.15, 6.6], [0.0, 0.0, 7.21], [2.75, 2.75, 7.21], [2.15, 0.6, 7.81], [0.6, 3.36, 7.81], [3.36, 3.36, 9.35], [4.9, 0.6, 9.35], [0.0, 2.75, 9.96], [2.75, 0.0, 9.96], [2.15, 2.15, 10.56], [0.6, 4.9, 10.56], [3.36, 4.9, 12.11], [4.9, 2.15, 12.11], [0.0, 0.0, 12.71], [2.75, 2.75, 12.71], [2.15, 0.6, 13.31], [0.6, 3.36, 13.31], [3.36, 3.35, 14.86], [4.9, 0.59, 14.86], [-0.01, 2.73, 15.48], [2.76, -0.02, 15.48], [2.14, 2.13, 16.06], [0.62, 4.88, 16.06], [3.42, 4.85, 17.65], [4.84, 2.1, 17.65], [0.03, -0.03, 18.2], [2.72, 2.72, 18.21], [2.11, 0.65, 18.88], [0.63, 3.4, 18.87], [1.36, 4.59, 33.76], [1.36, 1.84, 32.63], [4.12, 1.84, 31.46], [5.49, 0.45, 30.17], [5.49, 3.2, 28.95], [5.49, 0.45, 27.84], [1.36, 4.58, 26.54], [1.37, 1.82, 25.34], [4.13, 1.81, 24.12], [5.49, 0.43, 22.78], [0.05, 3.21, 21.65], [5.36, 0.55, 20.45], [4.11, 1.84, 33.76], [4.11, 4.59, 32.63], [1.37, 4.59, 31.46], [2.74, 3.21, 30.17], [2.74, 0.45, 28.95], [2.73, 3.21, 27.84], [4.11, 1.83, 26.54], [4.12, 4.57, 25.35], [1.38, 4.56, 24.1], [2.76, 3.19, 22.77], [2.71, 0.46, 21.67], [2.89, 3.31, 20.44]], "largest_force_eV_per_A": 0.065}, "run_times": ["structure search with the learned potential PET-MAD and D3 (54 atoms): 133 s on 16 vCPUs (AMD EPYC).", "r²SCAN+rVV10 relaxation of a slab in our DFT code, 3 runs (24 to 54 atoms): 37 to 357 s each on 16 vCPUs (AMD EPYC, Intel Xeon).", "r²SCAN+rVV10 single point of a slab in our DFT code, 3 runs (24 to 54 atoms): 22 to 152 s each on 16 vCPUs (AMD EPYC, Intel Xeon)."]}